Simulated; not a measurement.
{"subject": "Diffusion of Ru as an interstitial along the Σ3 (112)[1-10] symmetric tilt boundary of TiN (rock salt)", "series": ["Interstitials diffusing along the Σ3 (112)[1-10] symmetric tilt boundary of TiN (rock salt), in which the moving element changes", "Diffusion of Ru as an interstitial along grain boundaries of TiN (rock salt), in which the boundary changes"], "method": "Plane-wave PAW r²SCAN, at a cutoff of 510 eV, with no spin–orbit coupling, zero-point energy, tunnelling or entropy. The periodic cell has 240 sites and one defect, 9.5 Å from its images. Its size is fixed, as are the atoms at its second boundary, 13.4 Å away. The perfect crystal's cell has 128 sites, and meshes that are about as dense. The perfect crystal's lowest form was also relaxed in r²SCAN in a cell of 432 sites. That changes its lowest energy by -0.20 eV in r²SCAN, and the segregation energies count from there. PBEsol and RPBE take r²SCAN's change. The perfect crystal's barriers are still the smaller cell's. A learned potential proposed the defect's forms and the hops between them, some of several atoms at once, within about 4.5 Å of the boundary. An optimiser of ours then relaxed on r²SCAN's forces the forms that might be lowest, and the forms and saddles of the lowest routes, aiming at 0.03 eV/Å, on 4 k-points and with a Gaussian smearing of 0.25 eV. Those runs had no spin. Hops in which atoms pass from site to site in a ring round the cell were left out. Each relaxed hop was traced from end to end, in steps that move no atom by more than about 1 Å, so a short one may have no points but its ends and its top. No frequencies were calculated. Each energy is a single point on 24 k-points, with a search for lower electronic states, extrapolated from a smearing of 0.15 eV. There the program solves a few k-points and interpolates to the rest, and the search's trials take a coarser mesh. The other methods are such single points on r²SCAN's deciding structures, on 24 k-points, scaled to their own volume of TiN: PBEsol (480 eV, lengths × 0.9931) and RPBE (480 eV, lengths × 1.01). Lengths, charges and moments are r²SCAN's. A route is a chain of hops that carries Ru on without end, at least partly along the named direction, and its migration barrier is its highest point over that defect's lowest form. Each migration barrier counts from the lowest state in its own cell, so where the boundary binds the mover it can have a higher one than the crystal and still carry more.", "known_errors": "In random cases without a gap, a second search, twice as hard and on another potential, changed the easiest direction's value by 0.03 eV on average (2% of the mean value), and by over 0.1 eV in 4 of 32, and the other direction's by 0.02 eV on average (1% of the mean value), and by over 0.1 eV in 3 of 32. In tests, mostly of metals' grain boundaries, a new search in a cell of about twice the area changed the easiest direction's value by 0.15 eV on average (8% of the mean value), and by over 0.1 eV in 7 of 12, and the other direction's by 0.13 eV on average (6% of the mean value), and by over 0.1 eV in 3 of 11. One ordered boundary or interface at 0 K isn't a real one, which is more disordered and has many routes. ", "lab_check": "Too few measurements could be compared to pass or fail our migration barriers in conducting compounds. The mean error of r²SCAN was 1.56 eV for 3 loosely measured activation energies of guests in films of TiN (205% of their size, with all of ours too high). Such measurements disagree widely, and a film may have open gaps between its grains.", "clean_boundary": {"method": "r²SCAN", "crystal": "rock salt", "sigma": 3, "disorientation_deg": 60.0, "energy_J_m2": 2.389, "excess_volume_A": 0.42, "roomiest_hole_radius_A": 1.92, "roomiest_hole_radius_in_the_bulk_A": 1.83, "repeat_in_coincidence_cells": 1, "found_by": "A search of 555 trials on interatomic potentials, ranked by the learned PET-MAD, varied the grains' slide, the boundary's number of atoms and its repeat, at the crystal's composition. r²SCAN relaxed the lowest candidates, and this is the lowest of those that ended soundly, or the simplest that ties with it."}, "doubts": ["Some of these results are doubtful; see the notes after them."], "in_the_perfect_crystal": [{"defect": "Ru as an interstitial", "searched": {"PET-MAD": {"starts": 22, "forms": 2, "paths": 54}, "r²SCAN": {"forms": 1, "paths": 1}}, "forms": [{"form": "A", "Ru": {"neighbours_A": {"N": [1.96, 1.96, 1.96], "Ti": [2.05]}, "next_atom_beyond_those_A": 2.41, "Voronoi_volume_A3": 9.4, "Bader_charge_e": 0.15}, "atoms_between_sites": ["Ru", "Ti"], "host_atoms_well_off_their_sites": 1, "over_the_lowest_form_eV": {"r²SCAN": 0.0}}], "main_hops": [{"hop": 1, "between_forms": ["A", "A"], "atoms_that_move_A": [["Ru", 1.73], ["Ti", 0.83], ["Ti", 0.82]], "Ru_at_the_top": {"neighbours_A": {"N": [1.91, 1.91], "Ti": [1.98]}, "next_atom_beyond_those_A": 2.27, "Voronoi_volume_A3": 9.3, "Bader_charge_e": -0.0}, "top_over_its_two_ends_eV": {"r²SCAN": [0.67, 0.67]}, "top_over_the_lowest_form_eV": {"r²SCAN": 0.67}}], "lowest_route_in_any_direction": {"hops_in_a_repeat": 2, "repeat_A": 3.0, "highest_hop": 1, "migration_barrier_eV": {"r²SCAN": 0.67, "PBEsol": 0.71, "RPBE": 0.68}}}], "at_the_boundary": [{"defect": "Ru as an interstitial", "searched": {"PET-MAD": {"starts": 87, "forms": 38, "paths": 327}, "r²SCAN": {"forms": 11, "paths": 15, "further_tops_looked_at": 9}}, "forms": [{"form": "A", "Ru": {"height_A": 0.0, "neighbours_A": {"N": [1.99, 1.99, 2.11, 2.11]}, "next_atom_beyond_those_A": 2.56, "Voronoi_volume_A3": 10.1, "Bader_charge_e": 0.06}, "over_the_lowest_form_eV": {"r²SCAN": 0.0}}, {"form": "B", "Ru": {"height_A": 1.07, "neighbours_A": {"N": [2.05, 2.05, 2.3, 2.3, 2.36], "Ti": [2.37]}, "next_atom_beyond_those_A": 2.68, "Voronoi_volume_A3": 11.1, "Bader_charge_e": 0.26}, "antisites": ["Ru on Ti"], "atoms_between_sites": ["Ti"], "host_atoms_well_off_their_sites": 1, "over_the_lowest_form_eV": {"r²SCAN": 1.44}}, {"form": "C", "Ru": {"height_A": 0.07, "neighbours_A": {"N": [1.98, 2.0, 2.04, 2.19]}, "next_atom_beyond_those_A": 2.55, "Voronoi_volume_A3": 10.1, "Bader_charge_e": 0.02}, "atoms_between_sites": ["Ru", "Ti"], "host_atoms_well_off_their_sites": 1, "over_the_lowest_form_eV": {"r²SCAN": 1.93}}, {"form": "D", "Ru": {"height_A": 0.06, "neighbours_A": {"N": [1.98, 2.02, 2.03, 2.16]}, "next_atom_beyond_those_A": 2.54, "Voronoi_volume_A3": 10.3, "Bader_charge_e": 0.19}, "atoms_between_sites": ["Ru", "Ti"], "host_atoms_well_off_their_sites": 1, "over_the_lowest_form_eV": {"r²SCAN": 2.36}}, {"form": "E", "Ru": {"height_A": 0.85, "neighbours_A": {"N": [1.93, 1.93], "Ti": [2.07]}, "next_atom_beyond_those_A": 2.37, "Voronoi_volume_A3": 10.9, "Bader_charge_e": -0.3}, "atoms_between_sites": ["Ru", "Ti"], "over_the_lowest_form_eV": {"r²SCAN": 4.24}}, {"form": "F", "Ru": {"height_A": 0.01, "neighbours_A": {"N": [1.96, 1.96], "Ti": [2.02]}, "next_atom_beyond_those_A": 2.36, "Voronoi_volume_A3": 10.4, "Bader_charge_e": 0.07}, "atoms_between_sites": ["Ru", "Ti"], "host_atoms_well_off_their_sites": 1, "over_the_lowest_form_eV": {"r²SCAN": 4.26}}], "main_hops": [{"hop": 1, "between_forms": ["A", "A"], "atoms_that_move_A": [["Ru", 3.0]], "Ru_at_the_top": {"height_A": 0.0, "neighbours_A": {"N": [2.0], "Ti": [2.24, 2.25]}, "next_atom_beyond_those_A": 2.57, "Voronoi_volume_A3": 12.2, "Bader_charge_e": -0.24}, "top_over_its_two_ends_eV": {"r²SCAN": [2.5, 2.5]}, "top_over_the_lowest_form_eV": {"r²SCAN": 2.5}}, {"hop": 2, "between_forms": ["E", "B"], "atoms_that_move_A": [["Ti", 2.26], ["Ru", 1.88]], "Ru_at_the_top": {"height_A": 0.85, "neighbours_A": {"N": [1.93, 1.93], "Ti": [2.07]}, "next_atom_beyond_those_A": 2.37, "Voronoi_volume_A3": 10.9, "Bader_charge_e": -0.3}, "top": "Its higher end, as no barrier was found between the two.", "top_over_its_two_ends_eV": {"r²SCAN": [0.0, 2.8]}, "top_over_the_lowest_form_eV": {"r²SCAN": 4.24}}, {"hop": 3, "between_forms": ["E", "F"], "atoms_that_move_A": [["Ru", 0.93], ["Ti", 0.88]], "Ru_at_the_top": {"height_A": 0.61, "neighbours_A": {"N": [1.95, 2.07], "Ti": [2.09]}, "next_atom_beyond_those_A": 2.37, "Voronoi_volume_A3": 10.4, "Bader_charge_e": -0.18}, "top_over_its_two_ends_eV": {"r²SCAN": [0.14, 0.12]}, "top_over_the_lowest_form_eV": {"r²SCAN": 4.39}}, {"hop": 4, "between_forms": ["D", "C"], "atoms_that_move_A": [["Ti", 2.96]], "Ti_at_the_top": {"height_A": 1.27, "neighbours_A": {"N": [1.83, 1.97, 2.18]}, "next_atom_beyond_those_A": 2.55, "Voronoi_volume_A3": 12.6, "Bader_charge_e": 1.53}, "top_over_its_two_ends_eV": {"r²SCAN": [2.24, 2.67]}, "top_over_the_lowest_form_eV": {"r²SCAN": 4.6}}, {"hop": 5, "between_forms": ["A", "F"], "atoms_that_move_A": [["Ru", 2.74], ["Ti", 0.94]], "Ru_at_the_top": {"height_A": 0.01, "neighbours_A": {"N": [1.87, 1.87]}, "next_atom_beyond_those_A": 2.16, "Voronoi_volume_A3": 11.8, "Bader_charge_e": -0.24}, "top_over_its_two_ends_eV": {"r²SCAN": [5.0, 0.74]}, "top_over_the_lowest_form_eV": {"r²SCAN": 5.0}}], "lowest_route_along_[1-10]": {"hops_in_a_repeat": 1, "repeat_A": {"[1-10]": 2.99, "[11-1]": 0.0}, "highest_hop": 1, "migration_barrier_eV": {"r²SCAN": 2.5, "PBEsol": 2.61, "RPBE": 2.4}}, "lowest_route_along_[11-1]": {"hops_in_a_repeat": 8, "repeat_A": {"[1-10]": 0.0, "[11-1]": 7.33}, "highest_hop": 5, "migration_barrier_eV": {"r²SCAN": 5.0, "PBEsol": 5.52, "RPBE": 4.71}}}], "result": {"in the perfect crystal": {"migration_barrier_eV": {"r²SCAN": 0.67, "PBEsol": 0.71, "RPBE": 0.68}}, "along [1-10]": {"migration_barrier_eV": {"r²SCAN": 2.5, "PBEsol": 2.61, "RPBE": 2.4}}, "along [11-1]": {"migration_barrier_eV": {"r²SCAN": 5.0, "PBEsol": 5.52, "RPBE": 4.71}}, "segregation_energy_eV_negative_if_bound": {"r²SCAN": -7.5, "PBEsol": -7.83, "RPBE": -7.06}, "easiest_top_over_the_lowest_state_in_the_perfect_crystal_eV": {"r²SCAN": -5.0, "PBEsol": -5.23, "RPBE": -4.66}, "easiest_direction_less_the_perfect_crystal_eV": {"r²SCAN": 1.83, "PBEsol": 1.9, "RPBE": 1.72}, "agreement": "The methods agree on the sign. In r²SCAN, PBEsol and RPBE the migration barrier is higher along the boundary. They span 0.18 eV, or 9% of the largest.", "with_the_segregation_energy_counted": {"about": "That difference plus the segregation energy is the change in the activation energy of the flux that this defect carries, while it's dilute and in equilibrium with the perfect crystal. A strongly bound one soon fills its sites, and then gains less. Another defect may carry more.", "easiest_direction_less_the_perfect_crystal_eV": {"r²SCAN": -5.67, "PBEsol": -5.94, "RPBE": -5.34}, "agreement": "The methods agree on the sign. In r²SCAN, PBEsol and RPBE that flux has a lower activation energy along the boundary. They span 0.60 eV, or 10% of the largest."}, "log10_rates": {"about": "The common logarithm of (kT/h) exp(−E/kT), per second, with that migration barrier as E. The prefactor is assumed, and entropies and correlation are left out, so it may be off by a few powers of ten. It's for a defect that is already there.", "at_100_C": {"easiest direction": {"r²SCAN": -20.9, "PBEsol": -22.4, "RPBE": -19.5, "spread": 2.9}, "perfect crystal": {"r²SCAN": 3.8, "PBEsol": 3.3, "RPBE": 3.7, "spread": 0.5}}, "at_400_C": {"easiest direction": {"r²SCAN": -5.6, "PBEsol": -6.4, "RPBE": -4.8, "spread": 1.6}, "perfect crystal": {"r²SCAN": 8.1, "PBEsol": 7.8, "RPBE": 8.1, "spread": 0.3}}}}, "structures": {"of": "Ru as an interstitial, at the boundary, relaxed in r²SCAN", "cell_A": [[5.9852, 7.3304, 0.0], [-5.9852, 7.3304, 0.0], [0.0, 0.0, 26.7566]], "boundary_at_z_A": 13.38, "symbols": "N Ti N Ti Ti N N Ti Ti N N Ti N Ti Ti N N Ti Ti N N Ti N Ti Ti N N Ti Ti N N Ti N Ti Ti N N Ti Ti N Ti N N Ti Ti N N Ti N Ti Ti N Ti N N Ti Ti N N Ti N Ti Ti N N Ti N Ti Ti N Ti N N Ti Ti N N Ti N Ti Ti N Ti N N Ti Ti N N Ti Ti N N Ti Ti N N Ti N Ti Ti N Ti N N Ti Ti N N Ti N Ti Ti N N Ti N Ti Ti N Ti N N Ti Ti N N Ti N Ti Ti N Ti N N Ti Ti N N Ti Ti N N Ti Ti N N Ti N Ti Ti N Ti N N Ti Ti N N Ti N Ti Ti N N Ti N Ti Ti N Ti N N Ti Ti N N Ti N Ti Ti N Ti N N Ti Ti N N Ti Ti N N Ti Ti N N Ti N Ti Ti N Ti N N Ti Ti N N Ti N Ti Ti N N Ti N Ti Ti N Ti N N Ti Ti N N Ti N Ti Ti N Ti N N Ti Ti N N Ti Ru", "lowest_form_A": [[-2.24, 7.58, 0.0], [-2.24, 11.2, 0.0], [-0.75, 12.22, 1.2], [-0.75, 8.59, 1.25], [-2.24, 13.46, 1.82], [-2.24, 9.83, 1.9], [-2.24, 9.83, 24.85], [-2.24, 13.46, 24.94], [-0.75, 8.59, 25.5], [-0.75, 12.22, 25.56], [0.75, 0.25, 0.0], [0.75, 3.87, 0.0], [2.24, 4.88, 1.2], [2.24, 1.26, 1.25], [0.75, 6.13, 1.82], [0.75, 2.5, 1.9], [0.75, 2.5, 24.85], [0.75, 6.13, 24.94], [2.24, 1.26, 25.5], [2.24, 4.88, 25.56], [0.75, 7.58, 0.0], [0.75, 11.2, 0.0], [2.24, 12.22, 1.2], [2.24, 8.59, 1.25], [0.75, 13.46, 1.82], [0.75, 9.83, 1.9], [0.75, 9.83, 24.85], [0.75, 13.46, 24.94], [2.24, 8.59, 25.5], [2.24, 12.22, 25.56], [3.74, 7.58, 0.0], [3.74, 11.2, 0.0], [5.24, 12.22, 1.2], [5.24, 8.59, 1.25], [3.74, 13.46, 1.82], [3.74, 9.83, 1.9], [3.74, 9.83, 24.85], [3.74, 13.46, 24.94], [5.24, 8.59, 25.5], [5.24, 12.22, 25.56], [-0.75, 11.0, 2.78], [-0.75, 14.65, 2.79], [-2.24, 12.24, 3.64], [-2.24, 8.56, 3.68], [-0.75, 13.46, 4.48], [-0.75, 9.78, 4.53], [-2.25, 14.66, 5.38], [-2.24, 11.0, 5.39], [-0.75, 12.22, 6.21], [-0.75, 8.57, 6.24], [-2.25, 13.42, 7.09], [-2.24, 9.76, 7.1], [-0.74, 11.0, 7.93], [-0.74, 7.33, 7.94], [-2.25, 12.21, 8.8], [-2.22, 8.53, 8.83], [-0.75, 13.43, 9.62], [-0.74, 9.75, 9.7], [-2.24, 7.34, 10.54], [-2.24, 11.0, 10.55], [-0.76, 12.14, 11.42], [-0.74, 8.52, 11.54], [-2.24, 13.39, 12.1], [-2.24, 9.78, 12.15], [-0.69, 14.14, 13.38], [-0.76, 10.75, 13.38], [-2.24, 9.78, 14.61], [-2.24, 13.39, 14.65], [-0.74, 8.52, 15.22], [-0.76, 12.14, 15.34], [-2.24, 11.0, 16.2], [-2.24, 7.34, 16.21], [-0.74, 9.75, 17.06], [-0.75, 13.43, 17.13], [-2.22, 8.53, 17.92], [-2.25, 12.21, 17.96], [-0.74, 7.33, 18.81], [-0.74, 10.99, 18.83], [-2.24, 9.76, 19.65], [-2.25, 13.42, 19.67], [-0.75, 8.57, 20.52], [-0.75, 12.22, 20.54], [-2.24, 11.0, 21.37], [-2.25, 14.66, 21.38], [-0.75, 9.78, 22.23], [-0.75, 13.46, 22.28], [-2.24, 8.56, 23.07], [-2.24, 12.24, 23.12], [-0.75, 14.65, 23.97], [-0.75, 11.0, 23.98], [2.25, 3.67, 2.78], [2.24, 7.32, 2.79], [0.75, 4.91, 3.64], [0.75, 1.23, 3.68], [2.24, 6.13, 4.47], [2.24, 2.45, 4.53], [0.75, 7.33, 5.38], [0.75, 3.67, 5.4], [2.24, 4.89, 6.22], [2.25, 1.23, 6.22], [0.75, 6.1, 7.09], [0.75, 2.44, 7.1], [2.25, 3.66, 7.93], [2.25, -0.0, 7.93], [0.75, 4.88, 8.8], [0.75, 1.2, 8.81], [2.25, 6.12, 9.66], [2.25, 2.43, 9.67], [0.75, -0.01, 10.46], [0.74, 3.7, 10.53], [2.25, 4.84, 11.44], [2.3, 1.26, 11.34], [0.75, 6.07, 12.12], [0.75, 2.55, 12.11], [2.26, 7.06, 13.38], [2.26, 3.43, 13.38], [0.75, 2.55, 14.65], [0.75, 6.07, 14.64], [2.3, 1.26, 15.41], [2.25, 4.84, 15.32], [0.75, 3.7, 16.22], [0.75, -0.01, 16.29], [2.25, 2.43, 17.09], [2.25, 6.12, 17.09], [0.75, 1.2, 17.95], [0.75, 4.88, 17.95], [2.25, -0.0, 18.83], [2.25, 3.66, 18.82], [0.75, 2.44, 19.66], [0.75, 6.1, 19.66], [2.25, 1.23, 20.53], [2.24, 4.89, 20.54], [0.75, 3.67, 21.36], [0.75, 7.33, 21.37], [2.24, 2.45, 22.23], [2.24, 6.13, 22.28], [0.75, 1.23, 23.08], [0.75, 4.91, 23.12], [2.24, 7.32, 23.97], [2.25, 3.67, 23.98], [2.24, 11.0, 2.78], [2.24, 14.65, 2.79], [0.75, 12.24, 3.64], [0.75, 8.56, 3.68], [2.24, 13.46, 4.47], [2.24, 9.78, 4.53], [0.75, 14.66, 5.38], [0.75, 11.0, 5.39], [2.25, 12.22, 6.21], [2.24, 8.57, 6.24], [0.75, 13.42, 7.08], [0.75, 9.76, 7.11], [2.24, 11.0, 7.93], [2.24, 7.33, 7.94], [0.75, 12.2, 8.79], [0.75, 8.53, 8.86], [2.25, 13.43, 9.62], [2.24, 9.75, 9.7], [0.75, 7.34, 10.56], [0.75, 10.97, 10.56], [2.25, 12.14, 11.42], [2.24, 8.52, 11.54], [0.75, 13.39, 12.04], [0.75, 9.77, 12.16], [2.19, 14.14, 13.38], [2.26, 10.75, 13.38], [0.75, 9.77, 14.59], [0.75, 13.39, 14.71], [2.24, 8.52, 15.22], [2.25, 12.14, 15.34], [0.74, 10.97, 16.2], [0.75, 7.34, 16.19], [2.24, 9.75, 17.06], [2.25, 13.43, 17.13], [0.75, 8.53, 17.9], [0.75, 12.2, 17.96], [2.24, 7.33, 18.81], [2.24, 10.99, 18.83], [0.75, 9.76, 19.64], [0.75, 13.42, 19.67], [2.24, 8.57, 20.52], [2.25, 12.22, 20.54], [0.75, 11.0, 21.37], [0.75, 14.66, 21.38], [2.24, 9.78, 22.23], [2.24, 13.46, 22.28], [0.75, 8.56, 23.07], [0.75, 12.24, 23.12], [2.24, 14.65, 23.97], [2.24, 11.0, 23.98], [5.24, 11.0, 2.78], [5.24, 14.65, 2.79], [3.74, 12.24, 3.64], [3.74, 8.56, 3.68], [5.24, 13.46, 4.47], [5.24, 9.78, 4.53], [3.74, 14.66, 5.38], [3.74, 11.0, 5.39], [5.24, 12.22, 6.22], [5.24, 8.56, 6.22], [3.74, 13.42, 7.09], [3.74, 9.76, 7.1], [5.23, 10.99, 7.93], [5.23, 7.33, 7.93], [3.74, 12.21, 8.8], [3.72, 8.53, 8.83], [5.23, 13.46, 9.66], [5.23, 9.76, 9.67], [3.74, 7.34, 10.54], [3.73, 11.0, 10.55], [5.23, 12.17, 11.44], [5.18, 8.59, 11.35], [3.73, 13.39, 12.1], [3.73, 9.78, 12.15], [5.22, 14.4, 13.38], [5.22, 10.76, 13.38], [3.73, 9.78, 14.61], [3.73, 13.39, 14.65], [5.18, 8.59, 15.41], [5.23, 12.17, 15.32], [3.73, 11.0, 16.2], [3.74, 7.34, 16.21], [5.23, 9.76, 17.09], [5.23, 13.46, 17.09], [3.72, 8.53, 17.92], [3.74, 12.21, 17.96], [5.23, 7.33, 18.83], [5.23, 10.99, 18.82], [3.74, 9.76, 19.65], [3.74, 13.42, 19.67], [5.24, 8.56, 20.53], [5.24, 12.22, 20.54], [3.74, 11.0, 21.37], [3.74, 14.66, 21.38], [5.24, 9.78, 22.23], [5.24, 13.46, 22.28], [3.74, 8.56, 23.07], [3.74, 12.24, 23.12], [5.24, 14.65, 23.97], [5.24, 11.0, 23.98], [0.75, 1.02, 13.38]], "top_of_the_easiest_route_A": [[-2.24, 7.58, 0.0], [-2.24, 11.2, 0.0], [-0.75, 12.22, 1.2], [-0.75, 8.59, 1.25], [-2.24, 13.46, 1.82], [-2.24, 9.83, 1.9], [-2.24, 9.83, 24.85], [-2.24, 13.46, 24.94], [-0.75, 8.59, 25.5], [-0.75, 12.22, 25.56], [0.75, 0.25, 0.0], [0.75, 3.87, 0.0], [2.24, 4.88, 1.2], [2.24, 1.26, 1.25], [0.75, 6.13, 1.82], [0.75, 2.5, 1.9], [0.75, 2.5, 24.85], [0.75, 6.13, 24.94], [2.24, 1.26, 25.5], [2.24, 4.88, 25.56], [0.75, 7.58, 0.0], [0.75, 11.2, 0.0], [2.24, 12.22, 1.2], [2.24, 8.59, 1.25], [0.75, 13.46, 1.82], [0.75, 9.83, 1.9], [0.75, 9.83, 24.85], [0.75, 13.46, 24.94], [2.24, 8.59, 25.5], [2.24, 12.22, 25.56], [3.74, 7.58, 0.0], [3.74, 11.2, 0.0], [5.24, 12.22, 1.2], [5.24, 8.59, 1.25], [3.74, 13.46, 1.82], [3.74, 9.83, 1.9], [3.74, 9.83, 24.85], [3.74, 13.46, 24.94], [5.24, 8.59, 25.5], [5.24, 12.22, 25.56], [-0.75, 11.0, 2.77], [-0.75, 14.65, 2.79], [-2.24, 12.24, 3.63], [-2.24, 8.56, 3.68], [-0.75, 13.46, 4.47], [-0.75, 9.78, 4.53], [-2.25, 14.66, 5.38], [-2.24, 11.0, 5.39], [-0.75, 12.22, 6.21], [-0.74, 8.56, 6.23], [-2.25, 13.43, 7.09], [-2.24, 9.77, 7.08], [-0.74, 11.0, 7.93], [-0.74, 7.33, 7.93], [-2.25, 12.21, 8.8], [-2.21, 8.55, 8.78], [-0.75, 13.43, 9.63], [-0.75, 9.75, 9.69], [-2.23, 7.33, 10.48], [-2.24, 11.02, 10.56], [-0.75, 12.16, 11.43], [-0.76, 8.54, 11.52], [-2.24, 13.4, 12.12], [-2.24, 9.79, 12.14], [-0.76, 14.34, 13.38], [-0.75, 10.77, 13.38], [-2.24, 9.79, 14.62], [-2.24, 13.4, 14.64], [-0.76, 8.54, 15.23], [-0.75, 12.16, 15.32], [-2.24, 11.01, 16.2], [-2.23, 7.33, 16.27], [-0.75, 9.75, 17.06], [-0.75, 13.43, 17.13], [-2.21, 8.54, 17.98], [-2.25, 12.21, 17.96], [-0.74, 7.32, 18.82], [-0.74, 11.0, 18.83], [-2.24, 9.77, 19.67], [-2.25, 13.43, 19.67], [-0.74, 8.56, 20.53], [-0.75, 12.22, 20.55], [-2.24, 11.0, 21.37], [-2.25, 14.66, 21.38], [-0.75, 9.78, 22.23], [-0.75, 13.46, 22.28], [-2.24, 8.56, 23.08], [-2.24, 12.24, 23.12], [-0.75, 14.65, 23.97], [-0.75, 11.0, 23.99], [2.25, 3.67, 2.77], [2.24, 7.32, 2.79], [0.75, 4.91, 3.63], [0.75, 1.23, 3.68], [2.24, 6.13, 4.46], [2.24, 2.46, 4.52], [0.75, 7.33, 5.38], [0.74, 3.67, 5.39], [2.24, 4.9, 6.21], [2.24, 1.23, 6.22], [0.75, 6.1, 7.09], [0.74, 2.44, 7.08], [2.24, 3.66, 7.93], [2.24, 0.0, 7.91], [0.75, 4.88, 8.8], [0.71, 1.22, 8.78], [2.24, 6.11, 9.65], [2.24, 2.46, 9.61], [0.73, -0.0, 10.48], [0.74, 3.68, 10.56], [2.24, 4.84, 11.44], [2.24, 1.25, 11.19], [0.74, 6.07, 12.12], [0.74, 2.46, 12.14], [2.24, 7.07, 13.38], [2.24, 3.48, 13.38], [0.75, 2.46, 14.62], [0.74, 6.07, 14.64], [2.24, 1.25, 15.57], [2.24, 4.84, 15.31], [0.74, 3.68, 16.2], [0.73, -0.0, 16.27], [2.24, 2.46, 17.14], [2.24, 6.11, 17.1], [0.71, 1.22, 17.98], [0.75, 4.88, 17.96], [2.24, 0.0, 18.84], [2.24, 3.66, 18.83], [0.74, 2.44, 19.67], [0.75, 6.1, 19.66], [2.24, 1.23, 20.54], [2.24, 4.9, 20.55], [0.74, 3.67, 21.37], [0.75, 7.33, 21.38], [2.24, 2.45, 22.23], [2.24, 6.13, 22.29], [0.75, 1.23, 23.08], [0.75, 4.91, 23.12], [2.24, 7.32, 23.97], [2.25, 3.67, 23.98], [2.25, 11.0, 2.77], [2.24, 14.65, 2.79], [0.75, 12.24, 3.63], [0.75, 8.56, 3.68], [2.24, 13.46, 4.47], [2.24, 9.78, 4.53], [0.74, 14.66, 5.37], [0.75, 11.0, 5.39], [2.24, 12.22, 6.21], [2.24, 8.56, 6.24], [0.74, 13.42, 7.07], [0.75, 9.76, 7.11], [2.24, 11.0, 7.93], [2.24, 7.33, 7.95], [0.74, 12.2, 8.78], [0.76, 8.52, 8.86], [2.24, 13.42, 9.59], [2.24, 9.74, 9.7], [0.74, 7.34, 10.56], [0.74, 10.97, 10.55], [2.24, 12.14, 11.27], [2.24, 8.53, 11.55], [0.75, 13.39, 12.07], [0.75, 9.78, 12.16], [2.24, 13.43, 13.38], [2.24, 10.75, 13.38], [0.75, 9.78, 14.59], [0.75, 13.39, 14.68], [2.24, 8.53, 15.21], [2.24, 12.14, 15.48], [0.74, 10.97, 16.21], [0.74, 7.34, 16.2], [2.24, 9.74, 17.06], [2.24, 13.42, 17.16], [0.76, 8.52, 17.9], [0.74, 12.2, 17.98], [2.24, 7.33, 18.81], [2.24, 11.0, 18.83], [0.75, 9.76, 19.65], [0.74, 13.42, 19.69], [2.24, 8.56, 20.52], [2.24, 12.22, 20.55], [0.75, 10.99, 21.37], [0.74, 14.66, 21.38], [2.24, 9.78, 22.23], [2.24, 13.46, 22.28], [0.75, 8.56, 23.08], [0.75, 12.24, 23.12], [2.24, 14.65, 23.97], [2.24, 11.0, 23.98], [5.24, 11.0, 2.77], [5.24, 14.65, 2.79], [3.74, 12.24, 3.63], [3.74, 8.56, 3.68], [5.24, 13.46, 4.47], [5.24, 9.78, 4.53], [3.74, 14.66, 5.37], [3.74, 11.0, 5.39], [5.24, 12.22, 6.21], [5.24, 8.56, 6.23], [3.74, 13.42, 7.07], [3.74, 9.76, 7.11], [5.23, 11.0, 7.93], [5.23, 7.32, 7.93], [3.74, 12.2, 8.78], [3.73, 8.52, 8.86], [5.23, 13.43, 9.63], [5.23, 9.75, 9.69], [3.74, 7.34, 10.56], [3.74, 10.97, 10.55], [5.24, 12.16, 11.43], [5.24, 8.54, 11.52], [3.74, 13.39, 12.07], [3.74, 9.78, 12.16], [5.25, 14.35, 13.38], [5.24, 10.77, 13.38], [3.74, 9.78, 14.59], [3.74, 13.39, 14.69], [5.24, 8.54, 15.23], [5.24, 12.16, 15.32], [3.74, 10.97, 16.21], [3.74, 7.34, 16.2], [5.23, 9.75, 17.07], [5.23, 13.43, 17.13], [3.73, 8.52, 17.9], [3.74, 12.2, 17.98], [5.23, 7.32, 18.82], [5.23, 11.0, 18.83], [3.74, 9.76, 19.65], [3.74, 13.42, 19.69], [5.24, 8.56, 20.53], [5.24, 12.22, 20.55], [3.74, 10.99, 21.37], [3.74, 14.66, 21.38], [5.24, 9.78, 22.23], [5.24, 13.46, 22.28], [3.74, 8.56, 23.08], [3.74, 12.24, 23.12], [5.24, 14.65, 23.97], [5.24, 11.0, 23.99], [2.24, 0.77, 13.38]]}, "notes_on_the_results": {"doubts": ["For Ru as an interstitial, at the boundary: its route along [11-1] passes a form with an atom on another element's site, and such routes weren't sought systematically.", "For Ru as an interstitial, in the perfect crystal: its lowest form also has Ti of the clean cell over 0.7 Å from any site, as when the guest pushes an atom aside or takes its place."]}, "run_times": ["search for forms and paths on the learned potential PET-MAD (241 atoms): 9,703 s on 16 vCPUs (AMD EPYC).", "r²SCAN relaxations of forms, paths and saddles in the DFT code, 17 runs (241 atoms): 18 to 216 s each on one H100.", "force constants on the learned potential PET-MAD, from which DFT's optimiser starts, 13 runs (241 atoms): 76 to 321 s each on 8 vCPUs (AMD EPYC, Intel Xeon).", "search for forms and paths on the learned potential PET-MAD, 17 runs (129 to 241 atoms): 2 to 3,549 s each on 8 vCPUs (AMD EPYC, Intel Xeon).", "r²SCAN single point, with a search for lower electronic states, in the DFT code, 15 runs (129 to 433 atoms): 31 to 145 s each on one H100.", "PBEsol stresses of the perfect crystal, for its lattice, in the DFT code (2 atoms): 5 s on 16 vCPUs (AMD EPYC).", "PBEsol single point, with a search for lower electronic states, in the DFT code, 5 runs (129 to 241 atoms): 20 to 41 s each on one H100.", "RPBE stresses of the perfect crystal, for its lattice, in the DFT code (2 atoms): 5 s on 16 vCPUs (AMD EPYC).", "RPBE single point, with a search for lower electronic states, in the DFT code, 5 runs (129 to 241 atoms): 20 to 47 s each on one H100.", "r²SCAN single point, with a search for lower electronic states, in the DFT code, in which at least one calculation stopped for want of memory (240 atoms): 1,612 s on 16 vCPUs (AMD EPYC).", "r²SCAN single point, with a search for lower electronic states, in the DFT code (240 atoms): 59 s on one H200.", "PBEsol single point, with a search for lower electronic states, in the DFT code, 2 runs (128 to 240 atoms): 151 to 1,224 s each on 16 vCPUs (AMD EPYC).", "RPBE single point, with a search for lower electronic states, in the DFT code, 2 runs (128 to 240 atoms): 141 to 1,173 s each on 16 vCPUs (AMD EPYC).", "r²SCAN relaxations of forms, paths and saddles in the DFT code, 4 runs (129 atoms): 473 to 2,273 s each on 8 vCPUs (AMD EPYC 9755).", "r²SCAN single point, with a search for lower electronic states, in the DFT code (128 atoms): 316 s on 16 vCPUs (AMD EPYC).", "r²SCAN relaxation (129 atoms): 266 s on 8 vCPUs (AMD EPYC 9755).", "r²SCAN relaxation (433 atoms): 30 s on one H100."]}